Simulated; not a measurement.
{"formula": "CuMg(SeO3)2", "space_group": "C2/m", "property": "orbital make-up of the electronic states", "method": {"name": "r²SCAN+U (U = 3 eV on Cu), with Löwdin's projections of the states", "program": "our DFT code", "known_error": "In our tests on eleven compounds of Cr to Ni, VASP's U, which acts on other orbitals than our DFT code's, gave the d states 1 to 9 points more of the valence edge, in one made the lowest empty state another band's, and moved the d states' centre up by up to 0.4 eV and the anion's p down by up to 0.6 in the five where those were compared, while another choice of orbitals often changes a share by 10 to 60% of itself."}, "notes": ["Our DFT code projects the states on free atoms' orbitals, made orthogonal by Löwdin's method, and our own script averages over energy, so counts and shares are approximate.", "A shell's centre is the mean energy of the middle 80% of its filled states, over all its element's atoms, and its marks are the means around their 10% and 90% points. Its count includes its share of the bonds, so a formally empty shell has one too.", "What a shell has below the lowest energy that is counted, as in the 2s bands of N, O and F, is left out, so its count can be short.", "Energies are from the valence-band top, and states are counted down to −12 eV. A shell may have gaps between its marks, so its centre is a mean and needn't be a level. Weight in a distant band can pull a mark far out, and the centre too.", "The U lowers the filled states of the shell that it acts on and raises the empty ones, so these figures depend on its size.", "The shares of the highest filled and the lowest empty state are means over any states that are degenerate with them. Those within 0.3 eV can differ, since a flatter band nearby can outweigh that state.", "The rest of the states lies in shells that aren't named, such as most elements' outer s, or in no orbital, as between the atoms. Most metals' empty p shells aren't projected on, so their neighbours' counts and shares take in part of that weight.", "These states are calculated without spin–orbit coupling, which would split Se 4p.", "The remaining notes are on the crystal's structure and ground state.", "In our tests on ten oxides and oxychlorides of divalent Cu, the gap in r²SCAN with a U missed measured ones by 0.4 eV on average, and was from 1.0 too narrow to 0.4 too wide.", "r²SCAN+U can choose the wrong magnetic order, or give one to a crystal that really has none."], "caution": "The crystal's structure or ground state is in some doubt; see the notes after the results.", "values": {"filled_shells": {"Cu 3d": {"electrons_per_atom": 9.2, "centre_eV": -3.59, "lower_mark_eV": -5.7, "upper_mark_eV": -1.8}, "Se 4p": {"electrons_per_atom": 2.2, "centre_eV": -4.86, "lower_mark_eV": -6.8, "upper_mark_eV": -1.1}, "O 2p": {"electrons_per_atom": 5.0, "centre_eV": -2.76, "lower_mark_eV": -6.4, "upper_mark_eV": -0.5}}, "shares_within_0.3_eV_of_the_valence_band_top_percent": {"O 2p": 82, "Cu 3d": 6, "Se 4p": 5, "the rest": 7}, "shares_within_0.3_eV_of_the_conduction_band_bottom_percent": {"Cu 3d": 62, "O 2p": 31, "Se 4p": 1, "the rest": 5}, "shares_of_the_highest_filled_state_percent": {"O 2p": 92, "Cu 3d": 4, "Se 4p": 1, "the rest": 3}, "shares_of_the_lowest_empty_state_percent": {"Cu 3d": 63, "O 2p": 29, "Se 4p": 2, "the rest": 6}}, "structure": {"cell": {"a": 8.267, "b": 5.293, "c": 6.215, "beta": 93.52}, "sites": [["Cu", "2a", 0, 0, 0], ["Mg", "2c", 0, 0, 0.5], ["Se", "4i", 0.3449, 0, 0.7924], ["O", "4i", 0.2446, 0, 0.5573], ["O", "8j", 0.0215, 0.2484, 0.2314]], "relaxed_in": "r²SCAN+U (U = 3 eV on Cu)", "starting_structure": "a calculated one from the Open Quantum Materials Database"}, "ground_state": {"method": "r²SCAN+U", "program": "our DFT code", "energy_above_hull_meV_per_atom": 41, "magnetic_order": "antiferromagnetic"}, "notes_on_the_results": {"notes": ["The remaining notes are on the crystal's structure and ground state.", "The electrons with a U may settle in several states, and this is the lowest that a search found in this cell."]}, "run_times": {"this_property": ["Our DFT code, r²SCAN+U single point with density of states (20 atoms, 96 k-points, 832-point k-mesh for the density of states, spin-polarised): 3.6 min on 16 vCPUs (AMD EPYC)."]}}